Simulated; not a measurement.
{"formula": "Pd6Au3Te", "space_group": "P2_1/m", "property": "plasma frequency and Fermi velocity", "method": {"name": "r²SCAN", "program": "The DFT code and BoltzTraP2 26.3.1", "known_error": "In our tests on 28 metals, its plasma frequencies missed the measured ones by 13% in the median and were mostly too high, most of all in the magnets Fe and FeSn, at 1.7 and 2.6 times the measured."}, "notes": ["BoltzTraP2 interpolated the bands from 1277 irreducible k-points. The sums over the Fermi surface are at 300 K, without spin–orbit coupling. The plasma frequency is Drude's, unscreened. All electrons are taken to have one mean free path λ, which isn't calculated. Correlations that make electrons heavier are left out."], "structure": {"cell": {"a": 8.848, "b": 4.081, "c": 9.16, "beta": 93.87}, "sites": [["Pd", "2e", 0.0442, 0.25, 0.4011], ["Pd", "2e", 0.2546, 0.25, 0.0012], ["Pd", "2e", 0.3374, 0.25, 0.3104], ["Pd", "2e", 0.4531, 0.25, 0.5955], ["Pd", "2e", 0.636, 0.25, 0.1915], ["Pd", "2e", 0.864, 0.25, 0.7959], ["Au", "2e", 0.1577, 0.25, 0.6999], ["Au", "2e", 0.7517, 0.25, 0.4975], ["Au", "2e", 0.9455, 0.25, 0.1], ["Te", "2e", 0.5809, 0.25, 0.8609]], "relaxed_in": "r²SCAN", "starting_structure": "a calculated one from the Alexandria database"}, "values": {"plasma_frequency_eV": 3.26, "rms_fermi_velocity_1e5_m_per_s": 4.1, "resistivity_times_mean_free_path_1e-16_ohm_m2": 20.6, "lowest_plasma_frequency_eV": 2.45, "highest_plasma_frequency_eV": 3.73, "resistivity_times_mean_free_path_along_best_axis_1e-16_ohm_m2": 17.0, "resistivity_times_mean_free_path_along_worst_axis_1e-16_ohm_m2": 32.4}, "ground_state": {"method": "r²SCAN", "program": "dft", "energy_above_hull_meV_per_atom": 3, "magnetic_order": "none"}, "notes_on_the_results": {"notes": ["The plasma frequency is 3.73 eV along [101], 3.47 along b and 2.45 at 2° from [10−1], with a root mean square of 3.26. On their own k-mesh, these sums have 0.40 states per eV and atom at the Fermi level.", "The resistivity times λ is 17.0 × 10⁻¹⁶ Ω m² at 4° from [101], 18.0 along b and 32.4 at 2° from [10−1], with a harmonic mean of 20.6."]}, "run_times": {"this_property": ["r²SCAN single point with band energies, 9 runs (20 atoms, 150 k-points): from 16 s (bands at 72 k-points) to 2.0 min (bands at 426 k-points) on 16 vCPUs, summing to 8.9 min.", "BoltzTraP2, band interpolation and Boltzmann transport, 4 runs (20 atoms): from 3 s (8 bands, 72 irreducible k-points) to 10 s (10 bands, 1,277 irreducible k-points) on 4 vCPUs (AMD EPYC), summing to 21 s.", "Together these used 2.4 vCPU-hours."]}}